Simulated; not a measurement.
{"formula": "C26H36N2O6P2", "space_group": "P-1", "property": "Bader charges", "method": {"name": "r²SCAN+rVV10, with Bader's analysis of the density", "program": "our DFT code", "known_error": "In our tests on over 100 crystals, our DFT code's and VASP's mean charges of an element differed by 0.01 e in the median, and by about 0.3 e at most, in perchlorates, where our DFT code's match a calculation with all the electrons."}, "notes": ["Sites are numbered by element in the order of the structure's list, and are given only where an element's atoms differ by 0.05 e or more.", "A Bader charge is not an oxidation state: in a salt it's usually smaller, and in an alloy it also counts how the atoms share the space.", "Our own script averages the atoms' charges, and gives any maximum of the density on a bond between two like atoms of a non-metal or metalloid to those atoms.", "The remaining notes are on the crystal's structure and ground state.", "In a crystal of molecules, the gap in r²SCAN+rVV10 was typically 35 to 45% narrower than by G₀W₀ in our tests."], "values": {"mean_charges_e": {"C": 0.1, "H": 0.04, "P": 3.79, "O": -1.43, "N": -1.6}, "charges_of_unlike_sites_e": {"C1": -0.05, "C2": -0.06, "C3": -0.04, "C4": 0.42, "C5": -0.05, "C6": -0.04, "C7": -0.03, "C8": -0.05, "C9": 0.08, "C10": -0.03, "C11": 0.36, "C12": 0.36, "C13": 0.41, "H1": 0.07, "H2": 0.03, "H3": 0.01, "H4": 0.06, "H5": 0.06, "H6": 0.03, "H7": 0.04, "H8": 0.01, "H9": 0.06, "H10": 0.06, "H11": 0.02, "H12": 0.01, "H13": 0.01, "H14": 0.07, "H15": 0.08, "H16": 0.05, "H17": 0.03, "H18": 0.08, "O1": -1.37, "O2": -1.37, "O3": -1.53}, "mean_basin_volumes_Å3": {"C": 9.3, "H": 6.6, "P": 3.1, "O": 16.6, "N": 12.1}}, "structure": {"cell": {"a": 6.182, "b": 10.415, "c": 11.441, "alpha": 64.72, "beta": 87.22, "gamma": 72.57}, "sites": [["C", "2i", 0.01, 0.1908, 0.2255], ["C", "2i", 0.0565, 0.1412, 0.1291], ["C", "2i", 0.1104, 0.0969, 0.3514], ["C", "2i", 0.1464, 0.4197, 0.6596], ["C", "2i", 0.2004, 0.2176, 0.5937], ["C", "2i", 0.2033, 0.9992, 0.1579], ["C", "2i", 0.2424, 0.1548, 0.83], ["C", "2i", 0.256, 0.9542, 0.3807], ["C", "2i", 0.2822, 0.2573, 0.6941], ["C", "2i", 0.3039, 0.9047, 0.2838], ["C", "2i", 0.3395, 0.4524, 0.0927], ["C", "2i", 0.4471, 0.3687, 0.013], ["C", "2i", 0.4638, 0.7513, 0.3164], ["H", "2i", -0.0351, 0.434, 0.6668], ["H", "2i", -0.022, 0.2127, 0.0307], ["H", "2i", 0.0163, 0.2383, 0.5932], ["H", "2i", 0.1044, 0.6985, 0.7964], ["H", "2i", 0.0722, 0.1344, 0.427], ["H", "2i", 0.0599, 0.1747, 0.8386], ["H", "2i", 0.1726, 0.492, 0.5608], ["H", "2i", 0.1738, 0.533, 0.0435], ["H", "2i", 0.2374, 0.9603, 0.0829], ["H", "2i", 0.2413, 0.2826, 0.4965], ["H", "2i", 0.2785, 0.0991, 0.6189], ["H", "2i", 0.3153, 0.1727, 0.9046], ["H", "2i", 0.319, 0.038, 0.8489], ["H", "2i", 0.3304, 0.8794, 0.4795], ["H", "2i", 0.3117, 0.3748, 0.1882], ["H", "2i", 0.3255, 0.323, 0.9913], ["H", "2i", 0.4023, 0.7242, 0.9309], ["H", "2i", 0.4457, 0.6754, 0.4157], ["P", "2i", 0.4704, 0.466, 0.7533], ["O", "2i", 0.2109, 0.4721, 0.7478], ["O", "2i", 0.397, 0.6999, 0.2269], ["O", "2i", 0.4663, 0.4183, 0.3589], ["N", "2i", 0.4896, 0.5299, 0.1088]], "relaxed_in": "r²SCAN+rVV10", "starting_structure": "a measured one from the Crystallography Open Database"}, "ground_state": {"method": "r²SCAN+rVV10", "program": "our DFT code", "energy_above_hull_meV_per_atom": 155, "magnetic_order": "none"}, "notes_on_the_results": {"notes": ["The basins leave out 4% of the cell, where the density is under 0.001 electrons per bohr³.", "The remaining notes are on the crystal's structure and ground state.", "Its volume ends 6% smaller than in the measured structure from which it began. The calculation leaves out thermal and zero-point expansion."]}, "run_times": {"this_property": ["Our DFT code, r²SCAN+rVV10 single point with Bader charges (72 atoms, 72 k-points): 43 s on 16 vCPUs (AMD EPYC)."]}}